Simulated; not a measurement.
{"formula": "Ce2O2Te", "space_group": "I4/mmm", "property": "surface energy and band edges", "of": {"face": "(0 0 1)", "termination": "half a plane of Te, with Ce at 2.06 Å beneath it as cut"}, "method": {"name": "r²SCAN on a slab", "program": "dft", "known_error": "Magnets with a gap are untested, and on ten faces of other crystals ionisation energies were on average 0.8 eV too low in r²SCAN and 0.4 eV off in HSE06, and up to 1.7 and 1.1 too low."}, "notes": ["The slab was started in the crystal's magnetic order, and no other was tried at the face.", "Its f electrons can settle in other orbitals than the crystal's, which isn't checked directly. In our tests that moved a metal's surface energy by about 0.1 J/m², and made an oxide's far too high.", "The moments are sizes, for each element's outermost atoms, however deep those lie. Each is within a sphere whose radius is about 0.4 of its atom's shortest bond, so a change in that bond at the face changes the value by that alone.", "The cut leaves half of one plane on each side, and a face that ends in a whole plane can have very different values.", "The cut breaks 24.0 Ce–Te (3.51 to 3.57 Å) bonds per nm², for the two new faces together.", "The slab's atoms weren't shaken in DFT, so any distortion that orders the orbitals at the face may have been missed. In our tests with a U on six faces whose ions have a choice of orbitals, shaking lowered two surface energies, by 12 and 23%.", "The slab is bare and stoichiometric. A learned potential (PET-OMat) chose its cut and starting positions, from which r²SCAN relaxed it, with its middle held. A reconstruction may have been missed.", "The values leave out spin–orbit coupling.", "The remaining notes are on the crystal's structure and ground state.", "r²SCAN leaves the 4f electron of trivalent Ce at the Fermi level, which can make an insulator a metal. A partly filled 4f shell has several states in r²SCAN, and a calculation can end in one that is up to 0.1 eV per atom above the lowest.", "Beside the open 4f shell of trivalent Ce, Eu or Yb, the gap in r²SCAN usually opens at the 4f levels, and was 4 to 8 times too narrow in our tests on five oxides.", "r²SCAN can choose the wrong magnetic order, or give one to a crystal that really has none."], "caution": "Some of these results are doubtful; see the notes after them.", "structure": {"cell": {"a": 4.079, "c": 12.968}, "sites": [["Ce", "4e", 0, 0, 0.3414], ["O", "4d", 0, 0.5, 0.25], ["Te", "2a", 0, 0, 0]], "relaxed_in": "r²SCAN", "starting_structure": "a measured one from the Crystallography Open Database", "slab": {"atoms": 60, "thickness_A": 19.5, "surface_cell": {"a": 8.16, "b": 8.16, "gamma": 90.0}}}, "values": {"surface_energy_J_per_m2": 0.68, "ionisation_energy_eV": 4.72, "electron_affinity_eV": 4.44, "gap_at_face_eV": 0.28, "tensile_surface_stress_averaged_over_directions_N_per_m": 0.2, "outer_atoms_move_out_from_slab_middle_A": {"Te": -0.29}, "moment_within_spheres_of_topmost_atoms_μB": {"Ce": 0.91}, "their_moment_within_spheres_in_the_crystal_μB": {"Ce": 0.92}}, "ground_state": {"method": "r²SCAN", "program": "dft", "energy_above_hull_meV_per_atom": 0, "magnetic_order": "ferromagnetic", "kind_of_order_is_decided_in_this_method": false}, "notes_on_the_results": {"notes": ["Those differ slightly, which adds to the error of any difference between the runs, and can by itself fail a check.", "A calculation of the band edges in HSE06 failed.", "The remaining notes are on the crystal's structure and ground state.", "A distortion to a lower symmetry strains the crystal by up to 0.6% and shifts atoms by up to 0.03 Å, which is averaged out in the structure that is given."]}, "run_times": {"this_property": ["The learned potential PET-OMat, first guess at the structure, which DFT may not use (10 atoms): 8 s on 4 vCPUs (AMD EPYC).", "The learned potential PET-OMat, screening and relaxations of candidate slabs, 3 runs (at most 96 atoms): from 30 s (1 face) to 2.5 min (12 faces) on 16 vCPUs, summing to 3.6 min.", "r²SCAN relaxation in a fixed cell, 5 runs (spin-polarised, cell with vacuum): from 2.1 min (20 atoms, 18 k-points, 6 steps) to 26 min (60 atoms, 12 k-points, 14 steps) on 16 vCPUs (AMD EPYC), summing to 42 min.", "r²SCAN single point, 13 runs (spin-polarised): from 31 s (10 atoms, 140 k-points) to 6.2 min (60 atoms, 16 k-points, cell with vacuum) on 16 vCPUs, summing to 29 min.", "r²SCAN single point with band energies, 4 runs (spin-polarised, cell with vacuum): from 4.1 min (30 atoms, 28 k-points, bands at 32 k-points) to 11 min (60 atoms, 16 k-points, bands at 20 k-points) on 16 vCPUs, summing to 29 min.", "HSE06 single point with band energies (5 atoms, 64 k-points, bands at 2 k-points, spin-polarised): 5.3 min on 16 vCPUs (AMD EPYC).", "r²SCAN single point with band energies, 2 runs (5 atoms, bands at 1 k-point, spin-polarised): 36 s (64 k-points) and 86 s (243 k-points) on 4 vCPUs (AMD EPYC).", "HSE06 single point, with its SCF unconverged, 8 runs (spin-polarised, cell with vacuum): from 4.7 min (20 atoms, 16 k-points) to 30 min (40 atoms, 6 k-points) on 16 vCPUs, summing to 2.3 h.", "r²SCAN relaxation in a fixed cell, with its SCF unconverged, 2 runs (spin-polarised, cell with vacuum): 7.2 min (40 atoms, 9 k-points) and 11 min (30 atoms, 36 k-points) on 16 vCPUs (AMD EPYC).", "r²SCAN relaxation in a fixed cell, 2 runs (spin-polarised, cell with vacuum): 24 min (30 atoms, 36 k-points, 4 steps) and 26 min (40 atoms, 9 k-points, 6 steps) on 32 vCPUs (AMD EPYC).", "r²SCAN relaxation in a fixed cell (20 atoms, 36 k-points, spin-polarised, cell with vacuum, 5 steps): 9.5 min on 16 vCPUs (AMD EPYC).", "r²SCAN single point, with its SCF unconverged (40 atoms, 16 k-points, spin-polarised, cell with vacuum): 14 min on 16 vCPUs (Intel Xeon).", "r²SCAN single point (40 atoms, 16 k-points, spin-polarised, cell with vacuum): 30 min on 32 vCPUs (AMD EPYC).", "r²SCAN single point, 2 runs (spin-polarised, cell with vacuum): 4.2 min (20 atoms, 16 k-points) and 18 min (40 atoms, 4 k-points) on 16 vCPUs.", "Together these used 125 vCPU-hours.", "These runs were for 4 cuts of its faces together."]}}